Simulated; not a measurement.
{"formula": "PtF4", "space_group": "Cmce", "property": "Bader charges", "method": {"name": "r²SCAN+rVV10, with Bader's analysis of the density", "program": "our DFT code", "known_error": "In our tests on over 100 crystals, our DFT code's and VASP's mean charges of an element differed by 0.01 e in the median, and by about 0.3 e at most, in perchlorates, where our DFT code's match a calculation with all the electrons."}, "notes": ["Sites are numbered by element in the order of the structure's list, and are given only where an element's atoms differ by 0.05 e or more.", "A Bader charge is not an oxidation state: in a salt it's usually smaller, and in an alloy it also counts how the atoms share the space.", "Our own script averages the atoms' charges, and gives any maximum of the density on a bond between two like atoms of a non-metal or metalloid to those atoms.", "The values leave out spin–orbit coupling."], "caution": "The crystal's structure or ground state is in some doubt; see the notes after the results.", "structure": {"cell": {"a": 5.373, "b": 9.308, "c": 4.672}, "sites": [["Pt", "4a", 0, 0, 0], ["F", "8e", 0.25, 0.0928, 0.25], ["F", "8f", 0, 0.1535, 0.7279]], "relaxed_in": "r²SCAN+rVV10", "starting_structure": "a calculated one from the Alexandria database"}, "values": {"mean_charges_e": {"Pt": 2.05, "F": -0.51}, "charges_of_unlike_sites_e": {"F1": -0.48, "F2": -0.55}, "mean_basin_volumes_Å3": {"Pt": 12.0, "F": 11.6}}, "ground_state": {"method": "r²SCAN+rVV10", "program": "our DFT code", "energy_above_hull_meV_per_atom": 73, "magnetic_order": "none"}, "notes_on_the_results": {"notes": ["The remaining notes are on the crystal's structure and ground state.", "The crystal's relaxation began in space group P2_1/c with 10 atoms in the primitive cell, and ended within 0.03 Å of the higher symmetry of space group Cmce.", "The crystal lies 73 meV per atom above another structure of this formula, a measured one (COD 4030430) in space group Fdd2.", "In our tests on compounds of Rh, Ir, Pd, Pt or Au with oxygen or a halogen, so narrow a gap in r²SCAN+rVV10 was typically 45 to 65% narrower than HSE06's, which may itself be too wide."]}, "run_times": {"this_property": ["Our DFT code, r²SCAN+rVV10 single point with Bader charges (10 atoms, 320 k-points): 12 s on 4 vCPUs (AMD EPYC)."]}}